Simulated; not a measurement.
{"formula": "Na2AgAlP2", "space_group": "Ibam", "property": "band gap", "method": {"name": "HSE06, without phonons or spin–orbit coupling, but for the values that name the coupling", "program": "dft", "known_error": "In our tests on 80 compounds of Cu or Ag, HSE06 missed the measured gap by 0.35 eV on average, and was usually too narrow."}, "caution": "The crystal's structure or ground state is in some doubt; see the notes after the results.", "values": {"band_gap_eV": 1.77, "gap_type": "direct", "valence_top_at": "Γ", "conduction_bottom_at": "Γ", "least_direct_gap_eV": 1.77, "band_gap_with_spin_orbit_eV": 1.77}, "structure": {"cell": {"a": 5.785, "b": 13.706, "c": 5.934}, "sites": [["Na", "8j", 0.2167, 0.178, 0], ["Ag", "4a", 0, 0, 0.25], ["Al", "4b", 0.5, 0, 0.25], ["P", "8j", 0.2079, 0.3918, 0]], "relaxed_in": "r²SCAN", "starting_structure": "a calculated one, made by putting other elements into a structure from the Materials Project or the Crystallography Open Database and relaxing it with the learned potential PET-OMat"}, "ground_state": {"method": "r²SCAN", "program": "dft", "energy_above_hull_meV_per_atom": 0, "band_gap_eV": 1.53, "magnetic_order": "none"}, "notes_on_the_results": {"notes": ["Spin–orbit coupling doesn't change the gap in r²SCAN on this structure, and so is taken not to change HSE06's.", "The remaining notes are on the crystal's structure and ground state.", "Learned potentials relaxed some other structures of this formula and put them higher, and DFT didn't calculate them, so one may still be lower."]}, "run_times": {"this_property": ["HSE06 single point with band energies (12 atoms, 48 k-points, bands at 3 k-points): 14 s on 16 vCPUs (AMD EPYC).", "r²SCAN+SOC single point with band energies (12 atoms, 36 k-points, with a search for the band edges over many further k-points): 9 s on 16 vCPUs (Intel Xeon).", "Together these used 6.1 vCPU-minutes.", "Of these, the runs added for a study of the band edges with spin–orbit coupling (methods run: r²SCAN+SOC) used 2.4 vCPU-minutes.", "A calculation may also rest on runs that weren't added for it."]}}